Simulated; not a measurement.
{"property": "adsorption energy", "adsorbate": "NH2", "adsorbate_name": "amino radical", "adsorbate_formula": "H2N", "surface": "bare TiN(111), ending in Ti", "series": ["Adsorption of NHx on bare TiN(111), ending in Ti, changing the number of H", "Adsorption of the radicals CH3, NH2, OH and F on bare TiN(111), ending in Ti, changing the element", "Adsorption of NH2 on the bare close-packed faces of TiN, TaN and WC, changing the compound", "Adsorption of NH2 on TiN(111), changing how the surface is ended"], "definition": "The energy of the slab with one adsorbate, less those of the relaxed clean slab and the free adsorbate, so that a negative one means binding. It has no zero-point, thermal or spin–orbit term.", "method": "Plane-wave PAW DFT, with a dipole correction and Gaussian smearing of 0.2 eV, extrapolated to none. r²SCAN+rVV10 relaxed the slabs at a cutoff of 570 eV with a shifted 2×2 mesh, and their energies are single points with a shifted 3×3 mesh. rev-vdW-DF2, vdW-DF2 and RPBE each relaxed the lowest structure and its references again, with no search of its own (so a looser form may be lower in it) and with the slab scaled to its own lattice, at 510 eV (570 for vdW-DF2). The free adsorbate is in a box, at Γ with 0.01 eV of smearing. The DFT code's cutoffs are the middle of a smooth edge, and its single points have its search for lower electronic states. Its runs with the adsorbate are spin-polarised, with a free moment.", "slab": "The slab was cut from the bulk crystal, with 7 atomic layers, of which 4 are Ti. The lowest 3 are held at the bulk's places. A held layer of O covers its back. Its cell has 48 Ti, 36 N and 12 O, and one adsorbate on one side, which is 1.08 per nm².", "search": "The learned potential PET-MAD with D3 and another learned potential proposed poses from 208 starts and 24 further moves. DFT took a few steps in 8 trials, and went on to relax 2. The search was for the whole molecule, and didn't look for its reactions, whose products may lie much lower. Starts were put in contact, so a barrier may lie between the gas and a structure here.", "known_errors": "Against 5 measured energies of small molecules on RuO₂, IrO₂ and TiN, r²SCAN+rVV10 failed our check. It missed them by 0.47 eV on average (41% of their mean), mostly binding too strongly. The other methods' errors in the energies were 31% in rev-vdW-DF2, 17% in vdW-DF2 and 36% in RPBE. Against the RPA on its own structures, on Cu, Ru, Mo and TiN, r²SCAN+rVV10 bound molecules more strongly by 0.42 eV on average (44%, in 38 cases), and atoms and radicals by 0.45 eV (12%, in 17). rev-vdW-DF2 did so by 21% and 13%. In 70 random cases, two searches that were at least as thorough as this one differed by over 0.05 eV in five (by up to 1.2 eV, or about 50%), and in a sixth only one of them found a minimum with the molecule whole. So a lower structure is missed in a few per cent or more. In 25 cases, 1.3 to 2 times the area moved the energy by 0.02 eV on average (1%), and 0.19 at most. On ten metallic faces two more held layers moved CO's and O's energies by 0.06 eV on average (2%), and by 0.13 at most.", "notes": ["This slab's lowest state is magnetic in r²SCAN+rVV10, and more weakly so in RPBE, which wasn't checked against a measurement.", "That magnetism lowers the clean slab by 0.7 eV in r²SCAN+rVV10, which is probably much exaggerated."], "adsorption_energy_eV": {"r²SCAN+rVV10": -4.4, "rev-vdW-DF2": -4.51, "vdW-DF2": -4.09, "RPBE": -3.79}, "agreement": "The 4 functionals agree on the sign. They span 0.72 eV, or 16% of r²SCAN+rVV10's value.", "in_r²SCAN+rVV10": {"geometry": {"about": "A bond here is a distance within 0.4 Å of the sum of two covalent radii, or 0.3 Å with H.", "binding": "Its N is bonded to 3 Ti of the surface, in a hollow with no atom of the next layer beneath it.", "bonds_to_the_surface": {"adsorbate N (which had bonds to 2 H) to surface Ti (which had 3 N among its neighbours)": {"ang": [2.15, 2.27, 2.27], "bond_index_ICOBI": [0.46, 0.31, 0.3]}}, "height_of_its_lowest_N_over_the_outermost_Ti_ang": 1.44, "its_most_changed_bonds_free_and_adsorbed_ang": {"N–H": [[1.026, 1.028], [1.026, 1.026]]}, "angles_free_and_adsorbed_deg": {"at its bonded N": [[102.8], [102.1]]}, "largest_move_in_the_slab_but_for_H_ang": {"Ti": 0.04}, "shortest_distance_to_its_periodic_images_ang": 8.98}, "parts_of_the_energy_eV": {"straining_the_slab": 0.04, "straining_the_adsorbate": 0.01, "joining_the_two_in_those_shapes": -4.45}, "rVV10's_term_within_the_whole_eV": -0.15, "bader_charges_e": {"net_on_the_adsorbate's_atoms": -0.75, "at_its_closest_bonds_before_and_after": {"adsorbate N (which had bonds to 2 H)": [-0.67, -1.5], "surface Ti (which had 3 N among its neighbours)": [1.04, 1.3]}}, "dipole_of_the_free_adsorbate_debye": 1.77, "work_function_clean_and_covered_eV": [4.57, 4.2], "d_band_centre_of_the_clean_site_from_the_fermi_level_eV": {"Ti": 1.07}, "moments_muB": {"free_adsorbate": 1.0, "clean_slab": 9.29, "slab_with_the_adsorbate": 7.67, "of_which_on_the_adsorbate_by_hirshfeld": 0.09, "sum_of_the_slab's_atoms'_sizes_clean_and_covered": [11.3, 9.2]}, "vibrations": {"about": "Harmonic and unscaled. The slab is fixed but for atoms bonded to the adsorbate (unless 6.5 or more times as heavy as their partner), so some modes are partly the slab's. The zero-point change is with all of it fixed. The adsorbed list has only modes with over 12% of their kinetic energy on the adsorbate. Modes against the surface are rough, and those under 100 cm⁻¹ aren't listed.", "free_per_cm": [3455, 3361, 1531], "adsorbed_per_cm": [3349, 3297, 1516, 628, 466, 404, 319, 307, 258, 242, 213, 208, 185], "change_of_zero_point_energy_on_adsorption_eV": 0.12}, "other_relaxed_structures": [{"binding": "Its N is bonded to 3 Ti of the surface, in a hollow with an atom of the next layer beneath it.", "closest_bonds": ["adsorbate N (which had bonds to 2 H) to surface Ti (which had 3 N among its neighbours), 2.15 Å", "adsorbate N (which had bonds to 2 H) to surface Ti (which had 3 N among its neighbours), 2.27 Å"], "energy_from_the_same_zero_eV": -4.31}], "structure": {"about": "In Å, from the slab's nearest atom, with z along the outward normal.", "cell_ang": [[10.347, 0.0, 0.0], [-5.174, 8.961, 0.0], [0.0, 0.0, 25.0]], "adsorbate": ["N -0.81 1.41 1.42", "H -1.53 1.10 2.07", "H -0.13 1.87 2.04"], "nearest_atoms_of_the_slab": ["Ti 0.00 0.00 0.00", "Ti -2.55 1.51 -0.03", "Ti -0.01 2.97 -0.03", "N 0.87 1.48 -1.14", "N -1.71 -0.01 -1.14", "N -1.72 2.98 -1.15", "Ti 2.62 1.49 -0.03", "Ti -2.59 -1.52 -0.03", "Ti -0.85 1.47 -2.37", "Ti -2.59 4.50 -0.03"]}}, "as_the_other_functionals_relaxed_it": {"rev-vdW-DF2": {"lattice_longer_by_percent": 0.1, "bond_from_its_N_to_Ti_ang": 2.17}, "vdW-DF2": {"lattice_longer_by_percent": 2.5, "bond_from_its_N_to_Ti_ang": 2.2}, "RPBE": {"lattice_longer_by_percent": 1.2, "bond_from_its_N_to_Ti_ang": 2.18}}, "orbital_levels_from_the_vacuum_eV": {"about": "An empty level within 1.2 eV of the vacuum is left out.", "r²SCAN+rVV10": {"free_adsorbate": {"highest_filled": -7.51, "lowest_empty": -3.56}}}, "runs_below": "They are those on the slab with its adsorbate, and any that ran out of memory. The references' had like inputs, and are left out with their warnings. The first steps were stopped after six on purpose, which the DFT code can call a failure.", "run_times": ["relaxations with a learned potential, and not DFT (99 atoms): 13 s on one shared H100.", "search for poses with the learned potential PET-MAD-S 1.6.0 and D3 (99 atoms): 474 s on 16 vCPUs (AMD EPYC).", "r²SCAN+rVV10 first steps from several poses in the DFT code, 2 runs (99 atoms): 1,785 to 4,657 s each on 8 vCPUs (AMD EPYC).", "r²SCAN+rVV10 relaxation (99 atoms): 597 s on 8 vCPUs (AMD EPYC).", "run in the DFT code that needed more memory: 5,170 s on 8 vCPUs (AMD EPYC).", "r²SCAN+rVV10 forces at displaced structures, for vibrations, in the DFT code (99 atoms): 4,884 s on 16 vCPUs (AMD EPYC).", "r²SCAN+rVV10 single point, 2 runs (99 atoms): 908 to 1,513 s each on 16 vCPUs (AMD EPYC).", "rev-vdW-DF2 relaxation (99 atoms): 237 s on 8 vCPUs (AMD EPYC).", "rev-vdW-DF2 single point (99 atoms): 333 s on 16 vCPUs (AMD EPYC).", "vdW-DF2 relaxation (99 atoms): 367 s on 8 vCPUs (AMD EPYC).", "vdW-DF2 single point (99 atoms): 374 s on 16 vCPUs (AMD EPYC).", "RPBE relaxation (99 atoms): 197 s on 8 vCPUs (AMD EPYC).", "RPBE single point (99 atoms): 383 s on 16 vCPUs (AMD EPYC)."]}